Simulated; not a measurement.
{"formula": "Zn3ScAlO6", "space_group": "R3m", "property": "band gap", "method": {"name": "HSE06, without phonons or spin–orbit coupling, but for the values that name the coupling", "program": "dft", "known_error": "In our tests on 31 oxides and halides of Zn, Cd, Ga, In, Ge, Sn or Sb, HSE06's gap was nearly always narrower than the measured one, by 0.55 eV on average."}, "structure": {"cell": {"a": 3.216, "c": 41.128}, "sites": [["Zn", "3a", 0, 0, 0], ["Zn", "3a", 0, 0, 0.1242], ["Zn", "3a", 0, 0, 0.5213], ["Sc", "3a", 0, 0, 0.2607], ["Al", "3a", 0, 0, 0.3954], ["O", "3a", 0, 0, 0.0621], ["O", "3a", 0, 0, 0.172], ["O", "3a", 0, 0, 0.3495], ["O", "3a", 0, 0, 0.4413], ["O", "3a", 0, 0, 0.5689], ["O", "3a", 0, 0, 0.9525]], "relaxed_in": "r²SCAN", "starting_structure": "a calculated one, made by putting other elements into a structure from the Materials Project or the Crystallography Open Database and relaxing it with the learned potential PET-OMat"}, "values": {"band_gap_eV": 3.9, "gap_type": "direct", "valence_top_at": "Γ", "conduction_bottom_at": "Γ", "least_direct_gap_eV": 3.9, "band_gap_with_spin_orbit_eV": 3.88}, "ground_state": {"method": "r²SCAN", "program": "dft", "energy_above_hull_meV_per_atom": 38, "band_gap_eV": 2.61, "magnetic_order": "none"}, "notes_on_the_results": {"notes": ["The gap with spin–orbit coupling is HSE06's, less the 0.02 eV that the coupling takes from the gap in r²SCAN on this structure."]}, "run_times": {"this_property": ["HSE06 single point with band energies (11 atoms, 100 k-points, bands at 1 k-point): 22 s on 16 vCPUs (AMD EPYC).", "r²SCAN+SOC single point with band energies (11 atoms, 100 k-points, with a search for the band edges over many further k-points): 18 s on 16 vCPUs (AMD EPYC).", "Together these used 11 vCPU-minutes.", "Of these, the runs added for a study of the band edges with spin–orbit coupling (methods run: r²SCAN+SOC) used 4.8 vCPU-minutes.", "A calculation may also rest on runs that weren't added for it."]}}